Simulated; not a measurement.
{"formula": "GaAsO4", "space_group": "P3_121", "property": "the elastic constants, and the bulk, shear and Young's moduli", "method": {"name": "small strains, starting from the crystal as relaxed in SCAN", "program": "VASP 6.6.1", "run_in": "SCAN", "as_run": ["VASP strained the relaxed crystal, in SCAN."], "by_quantity": ["bulk modulus: SCAN, Hill's mean"], "in_general": "The cell is strained slightly along each independent direction, its atoms are relaxed, and the elastic constants are read from the stresses, in the ground state's own method and magnetic order. The moduli are Hill's means for a dense polycrystal at 0 K. They say how a perfect crystal gives at first, and nothing of when it yields or breaks. Our DFT code, VASP or ABINIT gives the forces and stresses, and our own scripts fit the constants to them. Outside our DFT code they also relax the atoms, and they correct VASP's stress for its cutoff."}, "notes": ["VASP strained the relaxed crystal, in SCAN."], "values": {"bulk_modulus_in_GPa": 39, "shear_modulus_in_GPa": 22, "Young's_modulus_in_GPa": 56}, "structure": {"cell": {"a": 4.974, "c": 11.429}, "sites": [["Ga", "3a", 0.4498, 0, "1/3"], ["As", "3b", 0.4479, 0, "5/6"], ["O", "6c", 0.0759, 0.6802, 0.2841], ["O", "6c", 0.0977, 0.7026, 0.7957]], "relaxed_in": "SCAN", "starting_structure": "a measured one from the Crystallography Open Database"}, "notes_on_the_results": {"notes": ["Elastic constants in GPa (atoms relaxed under strains of about 1%, x along a and y in the plane of a and b): C₁₁ = 54.8, C₁₂ = 23.3, C₁₃ = 24.9, C₃₃ = 105, C₄₄ = 27.5, C₁₄ = −0.2.", "A polycrystal, by Hill's mean: bulk modulus 38.5 GPa, shear modulus 22.5 GPa, Young's modulus 56.4 GPa, Poisson's ratio 0.26."]}, "run_times": {"this_calculation": ["The learned potential PET-OMat, finite-difference Hessian to precondition DFT's relaxation, 5 runs (18 atoms): 10 to 11 s each on 4 vCPUs (AMD EPYC), summing to 53 s.", "VASP, SCAN relaxation in a fixed cell for the elastic constants, 5 runs (18 atoms, 72 k-points): from 10 min (6 steps) to 31 min (10 steps) on 16 vCPUs, summing to 2.0 h.", "Together these used 32 vCPU-hours."]}}